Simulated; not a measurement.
{"formula": "C24H30Dy2O18P6", "space_group": "P-1", "property": "electric field gradients and quadrupole couplings", "method": {"name": "r²SCAN+rVV10", "program": "our DFT code", "known_error": "In our tests on 74 crystals, 83 quadrupole couplings of various elements lay typically 10% from the measured ones, and within 25% four times in five, though small ones can be far off."}, "notes": ["The gradients are for atoms at rest. Vzz is the tensor's principal value of largest size. A coupling is the size of eQVzz/h, for the isotope's tabulated quadrupole moment Q (Stone, IAEA, INDC(NDS)-0833, 2021). A site's number counts its element's sites in the structure's order.", "Our tests had no ²H. Where water or a CH₃, NH₃ or NH₄ group turns, a measured coupling is an average, and can be far smaller.", "Any hyperfine field from the 4f moments of Dy is left out.", "The remaining notes are on the crystal's structure and ground state.", "Dy is calculated as trivalent, with its 4f electrons held in the core, so their moment and levels are left out. Its PAW file is pslibrary's, regenerated with an added f projector that was set by agreement with VASP.", "The gap in r²SCAN+rVV10 is usually too narrow, but the 4f levels that are left out, above all Pr's and Tb's, can really lie inside a wide gap, and make the real one narrower still."], "caution": "Some of these results are doubtful; see the notes after them.", "structure": {"cell": {"a": 8.9, "b": 9.294, "c": 12.024, "alpha": 67.93, "beta": 70.09, "gamma": 64.89}, "sites": [["Dy", "2i", 0.1592, 0.2007, 0.0062], ["H", "2i", 0.0378, 0.7486, 0.497], ["H", "2i", 0.102, 0.9365, 0.7804], ["H", "2i", 0.0897, 0.8651, 0.6076], ["H", "2i", 0.1259, 0.3953, 0.3154], ["H", "2i", 0.1711, 0.5396, 0.6961], ["H", "2i", 0.1829, 0.0802, 0.4356], ["H", "2i", 0.2461, 0.7401, 0.3064], ["H", "2i", 0.2934, 0.5915, 0.2297], ["H", "2i", 0.3038, 0.2514, 0.6019], ["H", "2i", 0.3304, 0.8381, 0.9968], ["H", "2i", 0.3846, 0.428, 0.7056], ["H", "2i", 0.3691, 0.9558, 0.703], ["H", "2i", 0.4161, 0.6582, 0.8947], ["H", "2i", 0.3975, 0.4695, 0.4346], ["H", "2i", 0.4202, 0.1844, 0.3163], ["C", "2i", 0.0202, 0.6394, 0.4987], ["C", "2i", 0.0713, 0.4416, 0.3962], ["C", "2i", 0.0931, 0.5829, 0.3936], ["C", "2i", 0.1902, 0.6749, 0.2813], ["C", "2i", 0.2224, 0.8375, 0.5603], ["C", "2i", 0.2858, 0.5494, 0.7029], ["C", "2i", 0.2744, 0.9591, 0.4643], ["C", "2i", 0.3397, 0.6812, 0.598], ["C", "2i", 0.4448, 0.9294, 0.405], ["C", "2i", 0.4373, 0.2263, 0.5572], ["C", "2i", 0.51, 0.6514, 0.5378], ["C", "2i", 0.5004, 0.9377, 0.6977], ["P", "2i", 0.057, 0.8285, 0.1772], ["P", "2i", 0.2411, 0.5821, 0.8505], ["P", "2i", 0.4876, 0.0654, 0.1552], ["O", "2i", 0.0149, 0.2565, 0.8662], ["O", "2i", 0.0888, 0.0557, 0.744], ["O", "2i", 0.1012, 0.7488, 0.8579], ["O", "2i", 0.1578, 0.9318, 0.0739], ["O", "2i", 0.1912, 0.4409, 0.9481], ["O", "2i", 0.3036, 0.1156, 0.1525], ["O", "2i", 0.3956, 0.0945, 0.8776], ["O", "2i", 0.4149, 0.5795, 0.8578], ["O", "2i", 0.4399, 0.7915, 0.9399]], "relaxed_in": "r²SCAN+rVV10", "starting_structure": "a measured one from the Crystallography Open Database"}, "values": {"sites": {"Dy": {"Vzz_1e21_V_per_m2": null}, "H1": {"Vzz_1e21_V_per_m2": 2.89, "asymmetry": 0.08, "isotope": "2H", "quadrupole_coupling_size_MHz": 0.2, "highest_NQR_line_MHz": 0.154}, "H2": {"Vzz_1e21_V_per_m2": 2.86, "asymmetry": 0.13, "isotope": "2H", "quadrupole_coupling_size_MHz": 0.197, "highest_NQR_line_MHz": 0.154}, "H3": {"Vzz_1e21_V_per_m2": 2.85, "asymmetry": 0.05, "isotope": "2H", "quadrupole_coupling_size_MHz": 0.197, "highest_NQR_line_MHz": 0.151}, "H4": {"Vzz_1e21_V_per_m2": 2.83, "asymmetry": 0.07, "isotope": "2H", "quadrupole_coupling_size_MHz": 0.195, "highest_NQR_line_MHz": 0.15}, "H5": {"Vzz_1e21_V_per_m2": 2.71, "asymmetry": 0.03, "isotope": "2H", "quadrupole_coupling_size_MHz": 0.188, "highest_NQR_line_MHz": 0.142}, "H6": {"Vzz_1e21_V_per_m2": 2.95, "asymmetry": 0.08, "isotope": "2H", "quadrupole_coupling_size_MHz": 0.204, "highest_NQR_line_MHz": 0.157}, "H7": {"Vzz_1e21_V_per_m2": 2.69, "asymmetry": 0.03, "isotope": "2H", "quadrupole_coupling_size_MHz": 0.186, "highest_NQR_line_MHz": 0.141}, "H8": {"Vzz_1e21_V_per_m2": 2.66, "asymmetry": 0.03, "isotope": "2H", "quadrupole_coupling_size_MHz": 0.184, "highest_NQR_line_MHz": 0.139}, "H9": {"Vzz_1e21_V_per_m2": 2.84, "asymmetry": 0.07, "isotope": "2H", "quadrupole_coupling_size_MHz": 0.196, "highest_NQR_line_MHz": 0.15}, "H10": {"Vzz_1e21_V_per_m2": 2.49, "asymmetry": 0.18, "isotope": "2H", "quadrupole_coupling_size_MHz": 0.172, "highest_NQR_line_MHz": 0.137}, "H11": {"Vzz_1e21_V_per_m2": 2.7, "asymmetry": 0.04, "isotope": "2H", "quadrupole_coupling_size_MHz": 0.187, "highest_NQR_line_MHz": 0.142}, "H12": {"Vzz_1e21_V_per_m2": 2.72, "asymmetry": 0.04, "isotope": "2H", "quadrupole_coupling_size_MHz": 0.188, "highest_NQR_line_MHz": 0.143}, "H13": {"Vzz_1e21_V_per_m2": 2.99, "asymmetry": 0.09, "isotope": "2H", "quadrupole_coupling_size_MHz": 0.207, "highest_NQR_line_MHz": 0.16}, "H14": {"Vzz_1e21_V_per_m2": 2.91, "asymmetry": 0.07, "isotope": "2H", "quadrupole_coupling_size_MHz": 0.201, "highest_NQR_line_MHz": 0.154}, "H15": {"Vzz_1e21_V_per_m2": 2.74, "asymmetry": 0.04, "isotope": "2H", "quadrupole_coupling_size_MHz": 0.19, "highest_NQR_line_MHz": 0.144}, "C1": {"Vzz_1e21_V_per_m2": 2.76, "asymmetry": 0.11}, "C2": {"Vzz_1e21_V_per_m2": 2.65, "asymmetry": 0.22}, "C3": {"Vzz_1e21_V_per_m2": 2.45, "asymmetry": 0.68}, "C4": {"Vzz_1e21_V_per_m2": -0.59, "asymmetry": 0.9}, "C5": {"Vzz_1e21_V_per_m2": 2.59, "asymmetry": 0.26}, "C6": {"Vzz_1e21_V_per_m2": -0.49, "asymmetry": 0.99}, "C7": {"Vzz_1e21_V_per_m2": 2.71, "asymmetry": 0.19}, "C8": {"Vzz_1e21_V_per_m2": 2.39, "asymmetry": 0.66}, "C9": {"Vzz_1e21_V_per_m2": 2.59, "asymmetry": 0.6}, "C10": {"Vzz_1e21_V_per_m2": 2.84, "asymmetry": 0.13}, "C11": {"Vzz_1e21_V_per_m2": 2.8, "asymmetry": 0.17}, "C12": {"Vzz_1e21_V_per_m2": -0.73, "asymmetry": 0.43}, "P1": {"Vzz_1e21_V_per_m2": 3.97, "asymmetry": 0.57}, "P2": {"Vzz_1e21_V_per_m2": 3.56, "asymmetry": 0.77}, "P3": {"Vzz_1e21_V_per_m2": 5.4, "asymmetry": 0.32}, "O1": {"Vzz_1e21_V_per_m2": 7.82, "asymmetry": 0.07, "Vzz_axis": "towards a neighbouring P", "isotope": "17O", "quadrupole_coupling_size_MHz": 4.84, "highest_NQR_line_MHz": 1.45}, "O2": {"Vzz_1e21_V_per_m2": 12.0, "asymmetry": 0.7, "Vzz_axis": "at 31° to the line to its nearest atom, an H", "isotope": "17O", "quadrupole_coupling_size_MHz": 7.42, "highest_NQR_line_MHz": 2.06}, "O3": {"Vzz_1e21_V_per_m2": 8.43, "asymmetry": 0.16, "Vzz_axis": "towards a neighbouring P", "isotope": "17O", "quadrupole_coupling_size_MHz": 5.22, "highest_NQR_line_MHz": 1.56}, "O4": {"Vzz_1e21_V_per_m2": 8.29, "asymmetry": 0.41, "Vzz_axis": "towards a neighbouring P", "isotope": "17O", "quadrupole_coupling_size_MHz": 5.13, "highest_NQR_line_MHz": 1.49}, "O5": {"Vzz_1e21_V_per_m2": 7.99, "asymmetry": 0.1, "Vzz_axis": "towards a neighbouring P", "isotope": "17O", "quadrupole_coupling_size_MHz": 4.94, "highest_NQR_line_MHz": 1.48}, "O6": {"Vzz_1e21_V_per_m2": 7.92, "asymmetry": 0.07, "Vzz_axis": "towards a neighbouring P", "isotope": "17O", "quadrupole_coupling_size_MHz": 4.9, "highest_NQR_line_MHz": 1.47}, "O7": {"Vzz_1e21_V_per_m2": 8.13, "asymmetry": 0.1, "Vzz_axis": "towards a neighbouring P", "isotope": "17O", "quadrupole_coupling_size_MHz": 5.03, "highest_NQR_line_MHz": 1.51}, "O8": {"Vzz_1e21_V_per_m2": 12.3, "asymmetry": 0.71, "Vzz_axis": "at 30° to the line to its nearest atom, an H", "isotope": "17O", "quadrupole_coupling_size_MHz": 7.59, "highest_NQR_line_MHz": 2.11}, "O9": {"Vzz_1e21_V_per_m2": 10.7, "asymmetry": 0.9, "Vzz_axis": "at 35° to the line to its nearest atom, an H", "isotope": "17O", "quadrupole_coupling_size_MHz": 6.63, "highest_NQR_line_MHz": 1.78}}}, "ground_state": {"method": "r²SCAN+rVV10", "program": "our DFT code", "energy_above_hull_meV_per_atom": 86, "magnetic_order_without_4f_moments": "none"}, "notes_on_the_results": {"notes": ["In 10²¹ V/m², Vzz comes out as −7.77 (asymmetry 0.46) at Dy. That isn't given as a value, since the 4f electrons are frozen as a round shell, which leaves out their own gradient.", "By Löwdin's projections, O2's p orbital along the axis of Vzz holds 1.46 electrons, and the two across it 1.81 each on average; O8's p orbital along the axis of Vzz holds 1.46 electrons, and the two across it 1.81 each on average; O9's p orbital along the axis of Vzz holds 1.48 electrons, and the two across it 1.79 each on average. These counts move charge from anions to cations, so they compare only between sites with like neighbours, and to about 0.03 electron. In our tests such counts followed large changes of a gradient, but not always those of about 10%.", "Where the asymmetry is near 1, Vzz's sign and axis say little."]}, "run_times": {"this_property": ["Our DFT code, r²SCAN+rVV10 single point with electric field gradients (80 atoms, 60 k-points): 54 s on 16 vCPUs (AMD EPYC).", "Our DFT code, r²SCAN+rVV10 single point (80 atoms, 60 k-points): 84 s on 16 vCPUs (AMD EPYC).", "Together these used 37 vCPU-minutes."]}}